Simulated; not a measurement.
{"formula": "MgZn3Se4", "space_group": "I-42m", "property": "second-order optical susceptibility", "method": {"name": "r²SCAN perturbation theory to third order, for the electrons at low frequency with the ions held", "program": "The DFT code, with our own scripts for the figures over directions", "known_error": "In our tests on 17 crystals with gaps over 1.5 eV in r²SCAN, a main entry was typically 15% from the one measured with infrared light and at worst 3 times it, in NaNO₂, and small entries were far rougher."}, "notes": ["The response has local fields but no excitons, and keeps r²SCAN's own gap, which is about 2.2 eV on its k-mesh, though a mesh can miss the band edges.", "d is half of χ⁽²⁾, in Voigt's notation with x, y and z along a, b and c. Symmetry, and Kleinman's at low frequency, gives the entries that aren't listed, and all change sign in the inverted crystal.", "A powder's d is Kurtz and Perry's root mean square over orientations, which ignores phase matching. The largest d is a size, without its sign.", "A direction in square brackets is a lattice vector's.", "The remaining notes are on the crystal's structure and ground state.", "The gap in r²SCAN is typically 20 to 30% too narrow, by our tests."], "structure": {"cell": {"a": 5.739, "c": 11.464}, "sites": [["Mg", "2a", 0, 0, 0], ["Zn", "2b", 0, 0, 0.5], ["Zn", "4d", 0, 0.5, 0.25], ["Se", "8i", 0.2422, 0.2422, 0.3718]], "relaxed_in": "r²SCAN", "starting_structure": "a calculated one from the Alexandria database"}, "values": {"powder_d_pm_per_V": 13.3, "largest_d_with_pump_and_harmonic_polarised_alike_pm_per_V": 18.2, "light_polarised_for_that_d": "along [221]", "d_pm_per_V": {"d14": -15.8}, "refractive_indices_for_light_polarised": {"across c": 2.401, "along c": 2.398}, "miller_ratio_pm_per_V": 0.124}, "ground_state": {"method": "r²SCAN", "program": "dft", "energy_above_hull_meV_per_atom": 11, "magnetic_order": "none"}, "notes_on_the_results": {"notes": ["Miller's ratio is the powder's d over the cube of the mean linear susceptibility. The run bounds its own numerical error at 0.04 pm/V in an entry of d."]}, "run_times": {"this_property": ["r²SCAN DFPT Raman tensors and χ⁽²⁾ with their ground state (8 atoms, 4×4×4 k-mesh, 7×7×7 k-mesh for the density and further k-points of its own for the field's response): 97 s on 16 vCPUs (AMD EPYC)."]}}